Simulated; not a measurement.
{"formula": "NaLiPuBr6", "space_group": "P-31c", "property": "relaxed structure and formation energy", "method": {"name": "r²SCAN+rVV10", "program": "dft", "known_error": "On compounds of Pa to Cm in our tests, with or without rVV10, it missed over 50 measured formation enthalpies by 0.07 to 0.08 eV per atom and 147 volumes by 2.2% on average."}, "notes": ["A learned potential took the relaxation's first steps, and DFT finished it. No distortion of lower symmetry was looked for, except any that an order of spins or orbitals brings, so the crystal may be unstable against one.", "The values with spin–orbit coupling rest on a further run, with no atom moved and the spins started along c. All the others leave it out. With Pa to Cm we haven't tested the coupling's effect on the formation energy against measurement, and it can differ much between functionals and between programs.", "The hull is built from a list of measured and predicted phases of these elements, in the same method. Most of those were relaxed by a learned potential and then loosely by DFT, which in a few left the potential's cell as it was.", "In our tests the cohesive energies of Th to Cm missed by up to 1 eV per atom.", "The density takes Pu's mass number as 244.", "The formation energy is relative to bcc Na, bcc Li, distorted δ-Pu (not its usual form, antiferromagnetic in r²SCAN+rVV10, unlike the real metal) and solid Br₂.", "Our list of phases has no other structure of this formula, so none was compared.", "A partly filled 5f shell has several states in r²SCAN, and a calculation can end in one that is up to 0.1 eV per atom above the lowest, with another gap and another ranking of the magnetic orders.", "The moments on plutonium are the spins alone, without the orbital moment, which opposes the spin and is usually as large or larger. The real moments on plutonium, and their order, may be quite different, or they may vanish.", "Plutonium has no stable isotope, so this crystal is radioactive.", "r²SCAN+rVV10 can choose the wrong magnetic order, or give one to a crystal that really has none."], "caution": "Some of these results are doubtful; see the notes after them.", "values": {"formation_energy_eV_per_atom": -1.667, "energy_above_hull_meV_per_atom": 4, "cohesive_energy_eV_per_atom": 3.37, "band_gap_eV": 0.89, "gap_is_direct": true, "least_direct_gap_eV": 0.89, "density_g_per_cm3": 4.68, "volume_Å3_per_atom": 29.73, "magnetic_order": "ferromagnetic", "kind_of_order_is_decided_in_this_method": false, "net_moment_μB_per_formula_unit": 4.0, "formation_energy_with_spin_orbit_eV_per_atom": -1.68, "band_gap_with_spin_orbit_eV": 0.96, "dimensions_of_bonding": 3, "is_polar": false, "nearest_neighbours_Å": {"Li–Br": 2.74, "Pu–Br": 2.76, "Na–Br": 2.94}, "neighbours": {"Na": "6 Br at 2.94 Å [NaBr₆ octahedron]", "Li": "6 Br at 2.74 Å [LiBr₆ octahedron, angles 88 to 94°]", "Pu": "6 Br at 2.76 Å [PuBr₆ octahedron, angles 87 to 94°]", "Br": "1 Li at 2.74 Å, 1 Pu at 2.76 Å and 1 Na at 2.94 Å"}, "shortest_distances_of_other_pairs_Å": {"Li–Pu": 3.97}, "lowest_mixture_of_other_formulas": [{"formula": "Li2PuBr6", "space_group": "C2/m", "share_of_atoms": 0.5, "formation_energy_eV_per_atom": -1.662, "structure_is_by_analogy": true}, {"formula": "Na2PuBr6", "space_group": "Pnnm", "share_of_atoms": 0.5, "formation_energy_eV_per_atom": -1.68, "structure_is_from": "Alexandria"}], "energy_above_that_mixture_meV_per_atom": 4}, "structure": {"cell": {"a": 6.875, "c": 13.073}, "sites": [["Na", "2b", 0, 0, 0], ["Li", "2c", "1/3", "2/3", 0.25], ["Pu", "2d", "2/3", "1/3", 0.25], ["Br", "12i", -0.0025, 0.3511, 0.6273]], "relaxed_in": "r²SCAN+rVV10", "before_relaxation": {"source": "a calculated one from the Alexandria database", "space_group": "P-31c", "cell": {"a": 7.053, "c": 13.386}, "sites": [["Na", "2b", 0, 0, 0], ["Li", "2c", "1/3", "2/3", 0.25], ["Pu", "2d", "2/3", "1/3", 0.25], ["Br", "12i", 0.001, 0.3543, 0.632]]}}, "notes_on_the_results": {"notes": ["The lowest orders that were compared lie within 1 meV per magnetic atom of each other, so in this method the crystal would order only below about 10 K, if at all, unless other pairs of spins couple more strongly.", "Through its 6 Br, Na shares corners with 6 Li and 6 Pu. Through its 6 Br, Li shares edges with 3 Pu, and corners with 6 Na. Through its 6 Br, Pu shares edges with 3 Li, and corners with 6 Na.", "The magnetic order is undecided, since the lowest states are too close to rank with confidence.", "The gap depends on the order: in r²SCAN+rVV10 and on the same k-points, another state, with opposed spins and no net moment, has a gap that is 0.11 eV wider.", "The band gap is direct, at Γ. Both edges of the gap belong to the majority spin. r²SCAN puts the filled 5f levels of plutonium too high and the empty ones too low, so the real gap may be much wider than r²SCAN's, as it was by 1.5 to 2 eV in our tests of three dioxides."]}, "run_times": {"relaxation_and_ground_state": ["The learned potential PET-OMat, first guess at the structure, which DFT may not use (18 atoms): 9 s on 4 vCPUs (AMD EPYC).", "r²SCAN+rVV10 single point (18 atoms, 32 k-points, spin-polarised): 2.9 min on 4 vCPUs (Intel Xeon).", "r²SCAN+rVV10 single point, 11 runs (spin-polarised): from 20 s (18 atoms, 100 k-points, light settings) to 71 s (36 atoms, 48 k-points, light settings) on 16 vCPUs, summing to 7.0 min.", "r²SCAN+rVV10 relaxation (18 atoms, 48 k-points, spin-polarised, 6 steps): 3.0 min on 16 vCPUs (Intel Xeon).", "r²SCAN+rVV10 single point with band energies, 3 runs (18 atoms, spin-polarised): from 39 s (96 k-points, bands at 35 k-points) to 54 s (96 k-points, bands at 3 k-points) on 16 vCPUs, summing to 2.2 min.", "r²SCAN+rVV10+SOC single point with band energies (18 atoms, 32 k-points, bands at 9 k-points): 2.8 min on 16 vCPUs (Intel Xeon).", "Together these used 4.2 vCPU-hours."]}}